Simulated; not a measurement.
{"formula": "Li2BeF4", "space_group": "R-3", "property": "relaxed structure and ground state", "method": {"name": "rVV10", "program": "VASP 6.6.1", "in_general": "The crystal is relaxed with density functional theory in VASP, a plane-wave PAW code, using rVV10, a nonlocal van der Waals functional, with spin. DFT starts from a learned potential's guess (PET-MAD or PET-OMat) where that lies near the starting structure, and from the starting structure too where the guess goes far. A few collinear magnetic orders are tried wherever a moment survives, and the relaxation keeps the starting symmetry unless such an order lowers it. All this is at 0 K, for perfectly ordered crystals, without zero-point energy, spin–orbit coupling or a Hubbard U. VASP gives the energies, forces and stresses, and our own optimiser moves the atoms and the cell, with the stress corrected for the finite cutoff."}, "values": {"volume_Å3_per_atom": 10.95, "density_g_per_cm3": 2.14, "formation_energy_eV_per_atom": -3.25, "band_gap_eV": 7.35, "least_direct_gap_eV": 7.35, "magnetic_order": "none"}, "structure": {"cell": {"a": 13.354, "c": 8.934}, "sites": [["Li", "18f", 0.0171, 0.2077, 0.0851], ["Li", "18f", 0.0207, 0.2146, 0.4183], ["Be", "18f", 0.0157, 0.2121, 0.7503], ["F", "18f", 0.0057, 0.3244, 0.7513], ["F", "18f", 0.0763, 0.2041, 0.8969], ["F", "18f", 0.0829, 0.2099, 0.6058], ["F", "18f", 0.1048, 0.2158, 0.2522]], "relaxed_in": "rVV10", "starting_structure": "a measured one from the Crystallography Open Database", "before_relaxation": {"space_group": "R-3", "cell": {"a": 13.29, "c": 8.91}, "sites": [["Li", "18f", 0.0163, 0.2073, 0.0849], ["Li", "18f", 0.0215, 0.2154, 0.4184], ["Be", "18f", 0.0155, 0.2117, 0.7507], ["F", "18f", 0.0059, 0.3232, 0.7514], ["F", "18f", 0.075, 0.2035, 0.8959], ["F", "18f", 0.0818, 0.2092, 0.6077], ["F", "18f", 0.1058, 0.2163, 0.2519]]}}, "measured": ["Measured at an unlisted temperature: a = 13.290 Å and c = 8.910 Å (Burns and Gordon, Acta Crystallographica 20, 135, 1966; COD 2310361). The relaxed volume is 1.2% larger. In the measured cell, the relaxed fractional coordinates put every atom within 0.03 Å of its measured place."], "notes_on_the_results": {"notes": ["Relaxed Li₂BeF₄: space group R-3, 42 atoms in the primitive cell, 10.95 Å³ per atom, 2.14 g/cm³", "Neighbours: Li1 and Li2 have 4 F at 1.85 to 1.89 Å [LiF₄ tetrahedron, angles 104 to 117°]. Be has 4 F (2 at 1.57 and 2 at 1.58 Å) [BeF₄ tetrahedron]. F1, F2, F3 and F4 have 1 Be at 1.57 to 1.58 Å and 2 Li at 1.85 to 1.89 Å. The shortest Li–Be distance is 2.97 Å, Li–Li 2.98 Å and Be–Be 3.99 Å.", "Formation energy: −3.250 eV per atom, from bcc Li (space group Im-3m), hcp Be (space group P6_3/mmc) and F₂ molecules.", "Magnetism: no moments survive from a start with parallel spins.", "Band gap (rVV10): 7.35 eV, direct, at Γ. The valence bands are as high at a point near k = (0.02, 0.05, 0.31), to within 0.01 eV. Here k is in the reciprocal axes of the conventional cell."]}, "run_times": {"this_calculation": ["The learned potential PET-MAD, first guess at the structure, which DFT may not use (42 atoms): 11 s on 4 vCPUs (AMD EPYC).", "VASP, rVV10 single point, 2 runs (42 atoms): 1.9 min (3×3×3 k-mesh, spin-polarised, light settings) and 2.0 min (54 k-points) on 32 vCPUs (AMD EPYC).", "The learned potential PET-OMat, finite-difference Hessian to precondition DFT's relaxation (42 atoms): 14 s on 4 vCPUs (AMD EPYC).", "VASP, rVV10 relaxation (42 atoms, 3×3×3 k-mesh, 3 steps): 3.0 min on 32 vCPUs (AMD EPYC).", "VASP, rVV10 single point with band energies (42 atoms, 3×3×3 k-mesh, bands at 88 k-points): 9.7 min on 32 vCPUs (AMD EPYC).", "Together these used 8.9 vCPU-hours."]}}